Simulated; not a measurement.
{"formula": "LiBa2Ge3", "space_group": "Fddd", "property": "Bader charges", "method": {"name": "r²SCAN, with Bader's analysis of the density", "program": "our DFT code", "known_error": "In our tests on over 100 crystals, our DFT code's and VASP's mean charges of an element differed by 0.01 e in the median, and by about 0.3 e at most, in perchlorates, where our DFT code's match a calculation with all the electrons."}, "notes": ["A Bader charge is not an oxidation state: in a salt it's usually smaller, and in an alloy it also counts how the atoms share the space.", "Our own script averages the atoms' charges, and gives any maximum of the density on a bond between two like atoms of a non-metal or metalloid to those atoms."], "caution": "The crystal's structure or ground state is in some doubt; see the notes after the results.", "values": {"mean_charges_e": {"Li": 0.84, "Ba": 1.21, "Ge": -1.09}, "mean_basin_volumes_Å3": {"Li": 4.2, "Ba": 30.1, "Ge": 34.7}}, "structure": {"origin_choice": 2, "cell": {"a": 8.888, "b": 15.449, "c": 19.618}, "sites": [["Li", "16f", 0.125, 0.2928, 0.125], ["Ba", "16g", 0.125, 0.125, 0.0008], ["Ba", "16g", 0.125, 0.125, 0.5023], ["Ge", "16f", 0.125, 0.4622, 0.125], ["Ge", "32h", 0.119, 0.2938, 0.8791]], "relaxed_in": "r²SCAN", "starting_structure": "a calculated one from the Materials Project"}, "ground_state": {"method": "r²SCAN", "program": "our DFT code", "energy_above_hull_meV_per_atom": 0, "magnetic_order": "none"}, "notes_on_the_results": {"notes": ["The remaining notes are on the crystal's structure and ground state.", "In r²SCAN, a gap as narrow as this crystal's is often half the real one, or less."]}, "run_times": {"this_property": ["Our DFT code, r²SCAN single point with Bader charges (24 atoms, 75 k-points): 18 s on 16 vCPUs (AMD EPYC)."]}}